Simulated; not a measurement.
{"formula": "Ca2ZrPd9", "space_group": "P4/mmm", "property": "electric field gradients and quadrupole couplings", "method": {"name": "r²SCAN", "program": "our DFT code", "known_error": "In our tests on 74 crystals, 83 quadrupole couplings of various elements lay typically 10% from the measured ones, and within 25% four times in five, though small ones can be far off."}, "notes": ["The gradients are for atoms at rest. Vzz is the tensor's principal value of largest size. A coupling is the size of eQVzz/h, for the isotope's tabulated quadrupole moment Q (Stone, IAEA, INDC(NDS)-0833, 2021). A site's number counts its element's sites in the structure's order."], "caution": "Some of these results are doubtful; see the notes after them.", "values": {"sites": {"Ca": {"Vzz_1e21_V_per_m2": 0.09, "asymmetry": 0.0, "Vzz_axis": "along c", "isotope": "43Ca", "quadrupole_coupling_size_MHz": 0.091, "highest_NQR_line_MHz": 0.019}, "Zr": {"Vzz_1e21_V_per_m2": -0.11, "asymmetry": 0.0, "isotope": "91Zr", "quadrupole_coupling_size_MHz": 0.469, "highest_NQR_line_MHz": 0.141}, "Pd1": {"Vzz_1e21_V_per_m2": -8.24, "asymmetry": 0.0, "isotope": "105Pd", "quadrupole_coupling_size_MHz": 132, "highest_NQR_line_MHz": 39.5}, "Pd2": {"Vzz_1e21_V_per_m2": -8.84, "asymmetry": 0.28, "isotope": "105Pd", "quadrupole_coupling_size_MHz": 141, "highest_NQR_line_MHz": 41.7}, "Pd3": {"Vzz_1e21_V_per_m2": -9.81, "asymmetry": 0.0, "isotope": "105Pd", "quadrupole_coupling_size_MHz": 157, "highest_NQR_line_MHz": 47.0}, "Pd4": {"Vzz_1e21_V_per_m2": -10.2, "asymmetry": 0.06, "isotope": "105Pd", "quadrupole_coupling_size_MHz": 163, "highest_NQR_line_MHz": 48.9}}}, "structure": {"cell": {"a": 4.053, "c": 12.222}, "sites": [["Ca", "2g", 0, 0, 0.3314], ["Zr", "1a", 0, 0, 0], ["Pd", "1c", 0.5, 0.5, 0], ["Pd", "2e", 0, 0.5, 0.5], ["Pd", "2h", 0.5, 0.5, 0.3287], ["Pd", "4i", 0, 0.5, 0.1564]], "relaxed_in": "r²SCAN", "starting_structure": "a calculated one from the Alexandria database"}, "ground_state": {"method": "r²SCAN", "program": "our DFT code", "energy_above_hull_meV_per_atom": 22, "magnetic_order": "none"}, "notes_on_the_results": {"notes": ["At Ca, a coarser mesh of k-points changes the gradient by 7%.", "The gradient at Pd1, Pd2, Pd3 and Pd4 is what is left of large parts that cancel. In our repeats of gradients over 0.3 × 10²¹ V/m² that passed our other checks, our DFT code's and VASP's sizes differed by over a quarter at 3 of 36 sites of Pd and 12 of 55 of Pt.", "At Zr, Pd1, Pd2, Pd3 and Pd4, a coarser mesh of k-points may change the gradient by up to a quarter, or by 0.04 × 10²¹ V/m² where it is small."]}, "run_times": {"this_property": ["Our DFT code, r²SCAN single point with electric field gradients (12 atoms, 968 k-points): 17 s on 16 vCPUs (Intel Xeon).", "Our DFT code, r²SCAN single point with electric field gradients (12 atoms, 432 k-points): 27 s on 4 vCPUs (Intel Xeon).", "Together these used 6.3 vCPU-minutes."]}}